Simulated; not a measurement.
{"formula": "Mg2V3O8", "space_group": "C2/m", "property": "magnetic ground state among collinear orders", "method": {"name": "r²SCAN+U (U = 1 eV on V)", "program": "dft", "known_error": "On oxides and halides with a U in our tests, it told rightly whether a magnet has a net moment or is an antiferromagnet in 158 of 184, missed measured ordered moments by 0.3 μB on average, and gave an order to 10 of 11 that really have none. Its competing phases and elements may have used one too. Put on one zero, their energies agreed within 0.13 meV per atom in nine of ten, but about one magnetic run in fifty ended in another state."}, "notes": ["The moments are spins alone, and a site's is that within a sphere whose radius is about 0.4 of its atom's shortest bond.", "A label such as V1 counts that element's sites, in the structure's order.", "A U can give moments to a compound with one d electron that really has none, as it does the metal SrVO₃, and VO₂, whose ions really pair."], "caution": "Some of these results are doubtful; see the notes after them.", "structure": {"cell": {"a": 10.41, "b": 5.891, "c": 4.78, "beta": 111.38}, "sites": [["Mg", "4i", 0.2724, 0, 0.8414], ["V", "2a", 0, 0, 0], ["V", "4h", 0, 0.2765, 0.5], ["O", "4i", 0.1053, 0, 0.4023], ["O", "4i", 0.3922, 0, 0.5847], ["O", "8j", 0.116, 0.2263, 0.8941]], "relaxed_in": "r²SCAN+U (U = 1 eV on V)", "starting_structure": "a calculated one from the Alexandria database"}, "values": {"magnetic_order": "antiferromagnetic", "kind_of_order_is_decided_in_this_method": true, "net_moment_μB_per_formula_unit": 0.0, "site_moments_μB": {"V1": [0.8, -0.8], "V2": [0.72, -0.72], "O1": [0.04, -0.04]}, "list_of_orders": [{"order": "the ground state's order (spins opposed in all of the V2–V2 pairs at 2.63 Å, none of the V1–V2 pairs at 2.89 Å, half at 5.05 Å and half of the V2–V2 pairs at 5.21 Å)", "energy_meV_per_magnetic_atom": -58}, {"order": "spins opposed in all of the V2–V2 pairs at 2.63 Å, half of the V1–V2 pairs at 2.89 Å, half at 5.05 Å and all of the V2–V2 pairs at 5.21 Å", "energy_meV_per_magnetic_atom": -51}, {"order": "spins opposed in all of the V2–V2 pairs at 2.63 Å, all of the V1–V2 pairs at 2.89 Å, half at 5.05 Å and half of the V2–V2 pairs at 5.21 Å", "energy_meV_per_magnetic_atom": -51}, {"order": "parallel spins", "energy_meV_per_magnetic_atom": 0}]}, "ground_state": {"method": "r²SCAN+U", "program": "dft", "energy_above_hull_meV_per_atom": 51}, "notes_on_the_results": {"notes": ["By their coarse meshes of k-points, the list's energies can be several meV off.", "Another structure of this formula, one from the Materials Project in space group P31c, lies 8 meV per atom below the crystal.", "Spins are opposed in all of the V2–V2 pairs at 2.63 Å and in none of the V1–V2 pairs at 2.89 Å. The spins form (110) layers 1.4 to 2.3 Å apart, three up and three down.", "This is the lowest state found from 27 collinear starts. The list's distances and energies, per V, are from rougher runs with fewer k-points, on one structure close to the final one. With the two compared states relaxed and with the full k-points, this state lies 32 meV per V below parallel spins. The list leaves out further states, from −51 up.", "The electrons with a U may settle in several states, and this is the lowest that a search found in this cell."]}}